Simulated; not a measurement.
{"formula": "KLiThS3", "space_group": "Cmcm", "property": "refractive index and optical absorption", "method": {"name": "r²SCAN+rVV10 by independent particles, moved to HSE06's gap, without excitons, local fields, phonons or spin–orbit coupling", "program": "dft", "known_error": "In our tests on 54 crystals with direct gaps over 1.2 eV, it missed the refractive index measured below the gap by 3% on average, while Abbe numbers were about a quarter too high, and absorption near the edge was often only half the measured."}, "notes": ["The onsets share the error of HSE06's gap. In our tests on 150 semiconductors to which it gave 1 to 4 eV, HSE06 missed the measured gap by 0.3 eV on average, and was up to about 1 eV too narrow in ionic ones.", "Coordinates of k are in the reciprocal axes of the conventional cell.", "The remaining notes are on the crystal's structure and ground state.", "The gap in r²SCAN+rVV10 is typically 20 to 30% too narrow, by our tests."], "values": {"refractive_index_at_long_wavelengths": 2.18, "electronic_permittivity": 4.74, "refractive_index_at_589_nm": 2.28, "refractive_index_at_589_nm_by_polarisation": {"along a": 2.36, "along b": 2.16, "along c": 2.3}, "birefringence_at_long_wavelengths": 0.168, "birefringence_at_589_nm": 0.2, "abbe_number": 16, "onset_of_direct_absorption_at_1_per_μm_eV": 4.04, "onset_above_band_gap_eV": 0.32, "onset_of_direct_absorption_at_10_per_μm_eV": 4.22, "direct_absorption_at_589_nm_per_μm": 0, "efficiency_of_an_ideal_solar_cell_0.5_μm_thick_by_direct_absorption_percent": 0.0}, "structure": {"cell": {"a": 4.178, "b": 13.432, "c": 10.776}, "sites": [["K", "4c", 0, 0.2586, 0.25], ["Li", "4c", 0, 0.5362, 0.25], ["Th", "4a", 0, 0, 0], ["S", "4c", 0, 0.9413, 0.25], ["S", "8f", 0, 0.3721, 0.5608]], "relaxed_in": "r²SCAN+rVV10", "starting_structure": "a calculated one from the Open Quantum Materials Database"}, "ground_state": {"method": "r²SCAN+rVV10", "program": "dft", "energy_above_hull_meV_per_atom": 16, "magnetic_order": "none"}, "notes_on_the_results": {"notes": ["Every transition is moved up by 0.50 eV, which makes the least direct gap 3.72 eV, as in HSE06. That is also its band gap.", "The transition across r²SCAN+rVV10's least direct gap, at the zone-boundary point k = (0, 1, 0), is forbidden or nearly so: its Kane energy 2|p|²/m is under 0.01 eV. The first transition at that point whose mean Kane energy is 1 eV or more lies 0.33 eV higher.", "Direct absorption that is under 1 per μm, but can still matter in a thick piece, begins at the least direct gap of 3.72 eV.", "The polarisations' onsets lie close together: their spread, from where one reaches 1 per μm to where all do, is 0.01 eV.", "Up to 11 eV, the mean ε₂, smoothed by 0.1 eV, has peaks of 9.3 at 5.0 eV and 6.2 at 8.1 eV."]}, "run_times": {"this_property": ["HSE06 single point with band energies (12 atoms, 24 k-points, bands at 7 k-points): 10 s on 16 vCPUs (AMD EPYC).", "r²SCAN+rVV10 single point with independent-particle optics (12 atoms, 81 k-points, 122 bands, k·p interpolation between the k-points): 1.8 min on 4 vCPUs (Intel Xeon).", "r²SCAN+rVV10 single point with independent-particle optics (12 atoms, 81 k-points, 1 k-point for the optics, 49 empty bands): 41 s on 4 vCPUs (Intel Xeon).", "Together these used 13 vCPU-minutes."]}}